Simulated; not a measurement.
{"formula": "Ba3Mo2O6N2", "space_group": "R-3m", "property": "orbital make-up of the electronic states", "method": {"name": "r²SCAN, with Löwdin's projections of the states", "program": "our DFT code", "known_error": "In our tests on 61 crystals, our DFT code and VASP agreed within 0.05 eV on a centre and 1 point on a share nine times in ten, but another choice of orbitals often changes a share by 10 to 60% of itself, and typically moves a centre by 0.1 eV, or by 0.3 for an early metal's d and 0.7 for a metal's p."}, "notes": ["Our DFT code projects the states on free atoms' orbitals, made orthogonal by Löwdin's method, and our own script averages over energy, so counts and shares are approximate.", "A shell's centre is the mean energy of the middle 80% of its filled states, over all its element's atoms, and its marks are the means around their 10% and 90% points. Its count includes its share of the bonds, so a formally empty shell has one too.", "What a shell has below the lowest energy that is counted, as in the 2s bands of N, O and F, is left out, so its count can be short.", "Energies are from the valence-band top, and states are counted down to −12 eV, or −17 for Ba 5p. A shell may have gaps between its marks, so its centre is a mean and needn't be a level. Weight in a distant band can pull a mark far out, and the centre too.", "The shares of the highest filled and the lowest empty state are means over any states that are degenerate with them. Those within 0.3 eV can differ, since a flatter band nearby can outweigh that state.", "The rest of the states lies in shells that aren't named, such as most elements' outer s, or in no orbital, as between the atoms. Most metals' empty p shells aren't projected on, so their neighbours' counts and shares take in part of that weight.", "The empty d shell of Ba is projected on for the shares, and not for the counts.", "The d shell of Ba is wide enough to take in part of the neighbours' states, so its weight in the filled states can be too high.", "These states are calculated without spin–orbit coupling, which would split Ba 5p.", "The remaining notes are on the crystal's structure and ground state.", "In a wide-gap oxide of Ti, V, Nb, Ta, Mo or W, the gap in r²SCAN is typically 0 to 15% below the measured edge of absorption, by our tests."], "caution": "The crystal's structure or ground state is in some doubt; see the notes after the results.", "structure": {"cell": {"a": 5.99, "c": 21.422}, "sites": [["Ba", "3a", 0, 0, 0], ["Ba", "6c", 0, 0, 0.2016], ["Mo", "6c", 0, 0, 0.4068], ["O", "18h", 0.167, 0.833, 0.1017], ["N", "6c", 0, 0, 0.3263]], "relaxed_in": "r²SCAN", "starting_structure": "a calculated one from the Materials Project"}, "values": {"filled_shells": {"Ba 5p": {"electrons_per_atom": 5.9, "centre_eV": -11.06, "lower_mark_eV": -11.8, "upper_mark_eV": -10.1}, "Mo 4d": {"electrons_per_atom": 3.7, "centre_eV": -3.73, "lower_mark_eV": -4.8, "upper_mark_eV": -1.6}, "O 2p": {"electrons_per_atom": 5.0, "centre_eV": -2.72, "lower_mark_eV": -4.2, "upper_mark_eV": -1.0}, "N 2p": {"electrons_per_atom": 4.0, "centre_eV": -1.04, "lower_mark_eV": -3.4, "upper_mark_eV": -0.1}}, "shares_within_0.3_eV_of_the_valence_band_top_percent": {"N 2p": 57, "O 2p": 30, "Mo 4d": 8, "Ba 5d": 2, "the rest": 2}, "shares_within_0.3_eV_of_the_conduction_band_bottom_percent": {"Mo 4d": 51, "O 2p": 21, "Ba 5d": 16, "N 2p": 6, "the rest": 7}, "shares_of_the_highest_filled_state_percent": {"N 2p": 56, "O 2p": 34, "Mo 4d": 8, "the rest": 2}, "shares_of_the_lowest_empty_state_percent": {"Mo 4d": 52, "Ba 5d": 20, "O 2p": 14, "N 2p": 5, "the rest": 9}}, "ground_state": {"method": "r²SCAN", "program": "our DFT code", "energy_above_hull_meV_per_atom": 9, "magnetic_order": "none"}, "notes_on_the_results": {"notes": ["The highest energy at which Ba 5p holds most of the states is −10.65 eV, and the next band begins 6.05 eV above that.", "The remaining notes are on the crystal's structure and ground state.", "The crystal lies 9 meV per atom above another structure of this formula, one from our own calculations in space group C2."]}, "run_times": {"this_property": ["Our DFT code, r²SCAN single point with density of states, 2 runs (13 atoms, 5×5×5 k-mesh, 11×11×11 k-mesh for the density of states): 18 s each on 16 vCPUs (AMD EPYC).", "Of these, the runs added for the analysis of the shells (methods run: r²SCAN) used 4.8 vCPU-minutes.", "Of these, the runs added for the analysis of the band edges (methods run: r²SCAN) used 4.8 vCPU-minutes.", "A calculation may also rest on runs that weren't added for it."]}}